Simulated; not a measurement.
{"formula": "AgZn2GaSe4", "space_group": "Pm", "property": "surface energy and work function", "of": {"face": "(0 1 0)", "terminations": ["ZnGaSe2, with AgZnSe2 at 2.00 Å beneath it as cut", "AgZnSe2, with ZnGaSe2 at 2.00 Å beneath it as cut"]}, "method": {"name": "r²SCAN on a slab", "program": "dft", "known_error": "In our r²SCAN tests, work functions were 0.2 eV too low on average and up to 0.7 (37 faces of 16 crystals), and five elements' mean surface energies within 21% of measurement; compounds' are untested."}, "notes": ["The surface stress is rough: in our test on one face of a metal, it went from 0.8 to 1.9 N/m with the mesh and the thickness.", "The cut breaks 4.2 Zn–Se (2.41 to 2.52 Å), 2.1 Ag–Se (2.60 Å) and 2.1 Ga–Se (2.50 Å) bonds per nm², for the two new faces together.", "The slab's two sides differ, so its energy and stress are their means, and any pair of numbers is in the order of the terminations.", "The slab is bare and stoichiometric. A learned potential (PET-OMat) chose its cut and starting positions, from which r²SCAN relaxed it, with its middle held. A reconstruction may have been missed, and no other thickness was tried.", "The remaining notes are on the crystal's structure and ground state.", "r²SCAN puts Cu's and Ag's filled d levels too high, so such a compound's gap is typically 0.6 to 1.1 eV too narrow, and can close."], "caution": "Some of these results are doubtful; see the notes after them.", "values": {"mean_surface_energy_J_per_m2": 0.32, "work_function_eV": null, "mean_tensile_surface_stress_averaged_over_directions_N_per_m": 0.5, "outer_atoms_move_out_from_slab_middle_A": [{"Zn": -0.64, "Ga": -0.48, "Se": {"least": -0.04, "greatest": 0.54}}, {"Ag": -0.55, "Zn": -0.52, "Se": {"least": -0.1, "greatest": 0.27}}]}, "structure": {"cell": {"a": 6.748, "b": 4, "c": 7.11, "beta": 89.78}, "sites": [["Ag", "1a", 0, 0, 0], ["Zn", "1a", 0.4991, 0, 0.3402], ["Zn", "1b", 0.0354, 0.5, 0.4972], ["Ga", "1b", 0.4967, 0.5, 0.8173], ["Se", "1a", 0.1427, 0, 0.3367], ["Se", "1a", 0.6165, 0, 0.9944], ["Se", "1b", 0.1497, 0.5, 0.8144], ["Se", "1b", 0.6512, 0.5, 0.4992]], "relaxed_in": "r²SCAN", "starting_structure": "a calculated one from the Materials Project", "slab": {"atoms": 24, "thickness_A": 12.0, "surface_cell": {"a": 6.75, "b": 7.11, "gamma": 89.8}}}, "ground_state": {"method": "r²SCAN", "program": "dft", "energy_above_hull_meV_per_atom": 57, "magnetic_order": "none"}, "notes_on_the_results": {"notes": ["The crystal has next to no gap, but the slab has one of 0.54 eV, and its Fermi level is taken at the middle of that. So its levels are unreliable, and aren't given as values.", "The atoms of so soft a crystal can stay where the learned potential left them, with forces under the limit, so the outer atoms' moves are unsure.", "The remaining notes are on the crystal's structure and ground state.", "Another structure of this formula, one from the Materials Project in space group I-42m, lies 48 meV per atom below the crystal."]}, "run_times": {"this_property": ["The learned potential PET-OMat, first guess at the structure, which DFT may not use (8 atoms): 11 s on 4 vCPUs (AMD EPYC).", "The learned potential PET-OMat, screening and relaxations of candidate slabs, 3 runs (at most 112 atoms): from 37 s (1 face) to 5.0 min (13 faces) on 16 vCPUs, summing to 6.4 min.", "r²SCAN relaxation in a fixed cell, 3 runs (cell with vacuum): from 34 s (16 atoms, 60 k-points, 5 steps) to 1.7 min (24 atoms, 36 k-points, 6 steps) on 16 vCPUs (AMD EPYC), summing to 3.4 min.", "r²SCAN single point, 6 runs: from 30 s (8 atoms, 1,224 k-points) to 74 s (24 atoms, 72 k-points, cell with vacuum) on 16 vCPUs (AMD EPYC), summing to 5.3 min.", "r²SCAN single point with band energies, 2 runs (cell with vacuum): 92 s (32 atoms, 56 k-points, bands at 16 k-points) and 1.9 min (24 atoms, 72 k-points, bands at 20 k-points) on 16 vCPUs (AMD EPYC).", "Together these used 5.0 vCPU-hours.", "These runs were for 3 cuts of its faces together."]}}